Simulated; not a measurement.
{"formula": "AgW2O2F9", "space_group": "P2/c", "property": "electric field gradients and quadrupole couplings", "method": {"name": "r²SCAN+rVV10", "program": "dft", "known_error": "In our tests on 74 crystals, 83 quadrupole couplings of various elements lay typically 10% from the measured ones, and within 25% four times in five, though small ones can be far off."}, "notes": ["The gradients are for atoms at rest. Vzz is the tensor's principal value of largest size. A coupling is the size of eQVzz/h, for the isotope's tabulated quadrupole moment Q (Stone, IAEA, INDC(NDS)-0833, 2021). A site's number counts its element's sites in the structure's order.", "Spin–orbit coupling is left out, which can move the gradients at and beside W. In our tests it moved some heavy elements' by next to nothing, and Bi's in Bi₂Se₃ by over half.", "We haven't compared a gradient at W with measurement, so the known error doesn't cover it.", "The remaining notes are on the crystal's structure and ground state.", "r²SCAN+rVV10 puts Cu's and Ag's filled d levels too high, so such a compound's gap is typically 1 to 2 eV too narrow, and can close.", "With spin–orbit coupling a gap in r²SCAN+rVV10 is usually too narrow, so it needn't be nearer the real one than the gap without."], "structure": {"cell": {"a": 5.22, "b": 4.872, "c": 14.973, "beta": 104.08}, "sites": [["Ag", "2e", 0, 0.1601, 0.25], ["W", "4g", 0.3609, 0.2738, 0.6124], ["O", "4g", 0.2519, 0.3981, 0.5053], ["F", "2f", 0.5, 0.8959, 0.25], ["F", "4g", 0.1012, 0.4122, 0.6682], ["F", "4g", 0.1712, 0.0558, 0.1006], ["F", "4g", 0.3427, 0.0812, 0.9012], ["F", "4g", 0.4228, 0.4362, 0.3334]], "relaxed_in": "r²SCAN+rVV10", "starting_structure": "a guess, made by putting other elements into another crystal's structure, and relaxing or resizing it with learned potentials"}, "values": {"sites": {"Ag": {"Vzz_1e21_V_per_m2": -0.97, "asymmetry": 0.03}, "W": {"Vzz_1e21_V_per_m2": -2.68, "asymmetry": 0.67}, "O": {"Vzz_1e21_V_per_m2": -5.16, "asymmetry": 0.04, "Vzz_axis": "towards a neighbouring W", "isotope": "17O", "quadrupole_coupling_size_MHz": 3.19, "highest_NQR_line_MHz": 0.958}, "F1": {"Vzz_1e21_V_per_m2": 7.15, "asymmetry": 0.08}, "F2": {"Vzz_1e21_V_per_m2": 8.37, "asymmetry": 0.5}, "F3": {"Vzz_1e21_V_per_m2": 7.07, "asymmetry": 0.54}, "F4": {"Vzz_1e21_V_per_m2": 7.03, "asymmetry": 0.44}, "F5": {"Vzz_1e21_V_per_m2": 8.54, "asymmetry": 0.46}}}, "ground_state": {"method": "r²SCAN+rVV10", "program": "dft", "energy_above_hull_meV_per_atom": 0, "magnetic_order": "none"}, "notes_on_the_results": {"notes": ["Among the atoms of O, Vzz lies along 2 different directions.", "By Löwdin's projections, O's p orbital along the axis of Vzz holds 1.59 electrons, and the two across it 1.49 each on average. These counts move charge from anions to cations, so they compare only between sites with like neighbours, and to about 0.03 electron. In our tests an imbalance of under 0.2 electron followed the gradient poorly."]}, "run_times": {"this_property": ["r²SCAN+rVV10 single point with electric field gradients (28 atoms, 112 k-points): 16 s on 16 vCPUs (AMD EPYC).", "r²SCAN+rVV10 single point (28 atoms, 112 k-points): 24 s on 16 vCPUs (AMD EPYC).", "Together these used 11 vCPU-minutes."]}}